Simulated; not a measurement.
{"formula": "CaNF", "space_group": "C2/m", "property": "effective masses", "method": {"name": "r²SCAN without spin–orbit coupling or phonons, as the bare bands' conductivity masses, averaged over each edge's carriers at 300 K", "program": "The DFT code and BoltzTraP2 26.3.1", "known_error": "We have no test on magnets or on bands as narrow as its holes', whose masses depend strongly on the functional, and whose real carriers often hop as small polarons."}, "notes": ["A carrier's mass is the harmonic mean over directions.", "The distance to the next band is the least at one k-point, among the states within 0.1 eV of the edge.", "The moments are held in their order, which a real crystal may have lost at 300 K. Another order, even of nearly the same energy, can halve or double a heavy mass.", "Values are capped at 50 mₑ. A heavier mass is only rough, and the interpolation's noise can make it far too light.", "The remaining notes are on the crystal's structure and ground state.", "Where the moments lie on non-metals, the gap in r²SCAN can be far narrower than a hybrid functional's.", "r²SCAN can choose the wrong magnetic order, or give one to a crystal that really has none."], "caution": "Some of these results are doubtful; see the notes after them.", "values": {"electron_mass_mₑ": 2.0, "electron_masses_by_direction_mₑ": {"along b": 1.3, "along a": 1.4, "along c": "over 50"}, "electron_density_of_states_mass_mₑ": 4.2, "effective_density_of_conduction_states_at_300_K_per_cm3": 2.2e+20, "distance_to_the_next_conduction_band_of_its_spin_eV": 0.98, "hole_mass_mₑ": 4.0, "hole_masses_by_direction_mₑ": {"along b": 1.7, "along a": 6.0, "along c": "over 50"}, "hole_density_of_states_mass_mₑ": 7.3, "effective_density_of_valence_states_at_300_K_per_cm3": 5e+20, "distance_to_the_next_valence_band_of_its_spin_eV": 0.18}, "structure": {"cell": {"a": 6.088, "b": 4.314, "c": 6.21, "beta": 91.29}, "sites": [["Ca", "4i", 0.1805, 0, 0.7526], ["N", "4g", 0, 0.3532, 0], ["F", "4i", 0.1918, 0, 0.3774]], "relaxed_in": "r²SCAN", "starting_structure": "a calculated one from the Alexandria database"}, "ground_state": {"method": "r²SCAN", "program": "dft", "energy_above_hull_meV_per_atom": 68, "magnetic_order": "antiferromagnetic"}, "notes_on_the_results": {"notes": ["Electrons: 1.34 mₑ along b, 1.41 along a and 170 along c, with a harmonic mean of 2.05. Their density-of-states mass, with all bands and valleys, is 4.19 mₑ. At the edge's own wavevector, the next band of its spin lies 1.17 eV higher. Among the states within 0.1 eV of the edge, that vertical distance falls to about 0.98 eV.", "Holes: 1.70 mₑ along b, 6.00 along a and 370 along c, with a harmonic mean of 3.97. Their density-of-states mass, with all bands and valleys, is 7.34 mₑ. At the edge's own wavevector, the next band of its spin lies 0.44 eV lower. Among the states within 0.1 eV of the edge, that vertical distance falls to about 0.18 eV.", "The gap of these bands, 0.87 eV, is well under HSE06's, 2.01, so their edges may be other states than the real ones, or have other shapes.", "The magnetic cell is twice as large as the crystal's primitive cell. That folds the bands, so the next band can be the same one, brought from another wavevector."]}, "run_times": {"this_property": ["r²SCAN single point with band energies, 5 runs (12 atoms, 243 k-points, spin-polarised): from 14 s (bands at 94 k-points) to 18 s (bands at 258 k-points) on 16 vCPUs (AMD EPYC), summing to 80 s.", "BoltzTraP2, band interpolation and Boltzmann transport (12 atoms, 6 bands, 614 irreducible k-points): 11 s on 4 vCPUs (AMD EPYC).", "Together these used 22 vCPU-minutes."]}}